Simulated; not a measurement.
{"title": "Selective deposition: Mn(iPr-amd)₂ [bis(N,N'-diisopropylacetamidinato)manganese] on a layer of the inhibitor SiMe₃(NMe₂) [(dimethylamino)trimethylsilane] on amorphous SiO₂ with 4.1 OH per nm²", "layer": {"each_molecule_binds_by": "SiMe₃(NMe₂) + H* → SiC₃H₉* + C₂H₇N", "molecules_in_the_full_cell": 4, "molecules_per_nm2": 2.8, "note": "The layer is taken as given here, whether or not it would form and last at a process's temperature."}, "notation": "A star marks what is bound to the surface, and an inhibitor's group is written as its formula in square brackets.", "series": [{"series": "Selective deposition: Mn(iPr-amd)₂ [bis(N,N'-diisopropylacetamidinato)manganese] on a layer of SiMe₃(NMe₂) [(dimethylamino)trimethylsilane] on each surface", "what_changes": "the surface"}, {"series": "Selective deposition: each precursor on a layer of SiMe₃(NMe₂) [(dimethylamino)trimethylsilane] on amorphous SiO₂ with 4.1 OH per nm²", "what_changes": "the precursor"}, {"series": "Selective deposition: Mn(iPr-amd)₂ [bis(N,N'-diisopropylacetamidinato)manganese] on a layer of each inhibitor on amorphous SiO₂ with 4.1 OH per nm²", "what_changes": "the inhibitor"}], "method": {"slab": "The slab was cut from a glass that the learned potential PET-MAD-S 1.6 quenched from the melt, and that r²SCAN+rVV10 relaxed to zero stress. Its lower part is held, and the cut bonds there are capped with H or OH. That potential chose which silanols to condense, and annealed the top, and r²SCAN+rVV10 then chose among several forms. Learned potentials proposed the layer's packing. For this record DFT relaxed all but the 34 held atoms of the slab's 149 (Si₃₃C₁₂H₄₄O₆₀), in a periodic cell of 12.05 by 12.04 Å at 91° (1.45 nm²) that is 32.5 Å high. Those atoms and that height are the full layer's.", "dft": "Plane-wave PAW DFT, with a cutoff of 540 eV (around which the plane waves fade out), the Γ point alone, Gaussian smearing of 0.01 eV and a dipole correction. Each gas is one molecule in a box, at the same cutoff. Structures were converged on r²SCAN+rVV10's own forces, to 0.05 eV/Å, or at worst 0.1, unless a doubt says otherwise, by our optimiser, in which a learned potential only chooses the next point. Each energy is then a single point with a search for lower electronic states, magnetic ones included. The values in HSE06-D3(BJ), optB88-vdW, rev-vdW-DF2 and ωB97M-V are such single points on r²SCAN+rVV10's structures, and not those methods' own minima or saddles.", "search": "The structures were proposed by the potential PET-MAD (PET-MAD-S 1.6, learned from r²SCAN without spin), with D3(BJ) added. For binding, the whole precursor was dropped on the layer from up to 28 starts, and the lowest were briefly annealed with the layer. A reaction's own start counts as bound too, unless the potential's way in to it has a hump that would hinder it. A lower start behind such a hump is noted, or listed as a reaction if it binds by over 1.8 eV. Each search's energies count from the lowest, in DFT, of a few forms of the layer alone, among them any lower one that it had itself made. These reactions were searched, unless a note says otherwise: the sort that is fastest on the clean face and up to two others, at the roomiest places that the layer leaves, and the likeliest of a few sorts of attack on the inhibitor. For each, the precursor was lowered into the layer from up to 28 starts, held with its bonds half made, and annealed. The lowest structures were climbed to saddles, or scanned along those bonds. Where the top was low, the precursor was also drawn back out by stages, to look for a higher point on its way in. DFT then converged the best path's top and its products, but didn't follow the path between them. A saddle has a negative curvature in DFT along the reacting bonds, and may have soft unstable motions besides. Where none was reached, the top is a structure that springs held, without the springs' energy, which can lie above or below the true saddle. Where the way in has a top too, the values are for the one whose free energy at 500 K is estimated to be higher, and each rate takes whichever is higher by its own method and temperature. A second learned potential also annealed some of the best structures, and its structure is used where DFT found that clearly lower. A lower pose or path, or another reaction altogether, may exist.", "states": "All of these are r²SCAN+rVV10's, unless a key names another method. An atom's number is its place in the cell, and a bonded neighbour is any atom within about 1.3 times the sum of the covalent radii, which at a saddle can be a mere contact. Energies count from the surface before the step, with any arriving gas far away. Atoms' moments are Hirshfeld's. A slab's gap and edges are those of the whole thin slab at its k-points, surface states and underside included, so they aren't the material's own. The dipole is the whole cell's, and is positive where its positive end is on top. The room above a site is the mean distance to the inhibitors' nearest heavy atom from points 1.5, 3 and 4.5 Å above it, each counted up to 6 Å. Positions are those of the precursor and the atoms that hold it, with the vacuum along +z.", "rates": "Rates are by transition-state theory, from each named method's energies on r²SCAN+rVV10's structures, with a value for each temperature. The spread is the range of the methods' logarithms. rev-vdW-DF2 and optB88-vdW are close kin, so their agreement shows little. Gases are ideal, with their translation, rigid rotation, symmetry number and spin. Calculated vibrations are r²SCAN+rVV10's harmonic ones, of the whole molecule and of the surface's light atoms that it engages. A small imaginary one counts as real, and any under 50 cm⁻¹ is raised to that. Estimated vibrations come from a rule of ours, which turns a gas's rigid motions into soft vibrations and is fitted to calculated ones, so their prefactors are only typical ones. On 919 calculated states, most of them outside that fit, it misses the free energy's thermal part by 12% on average (about 13-fold in a rate at 280 °C), and by far more with bulky ligands, so it's shifted to match a like calculated state where there is one. For a bulky precursor that is bonded or reacting on an insulator's layer, that shift instead comes from fits of ours to how tightly its structure is held, made on about 4,000 calculated states. With each face left out in turn, they miss those states' thermal part by 5% on average (about threefold in a rate at 250 °C). They're less sure in the most crowded states, and at a top that is no saddle. Every site is taken to cover 0.2 nm², to match the calculated one, to ignore its neighbours and to trap each molecule that strikes it while it's empty. Desorption follows from that by detailed balance. “At once” marks a constant over kT/h, about 10¹³ s⁻¹, where this theory fails and no spread is given. A reaction's rate is how fast an unreacted site is converted for good, if that were its only reaction. A product can fall back until its by-product leaves, or until a further step uses it up, which is assumed to take a second. Only the time that a site spends unreacted is counted, so a rate can exceed that step's. The rate includes the wait for a molecule, so it can't exceed the collisions, and methods that all reach that limit may still differ on the barrier. Tunnelling, other conformers and a weakly bound molecule's free gliding are left out, so the spread isn't the whole error. These are single steps on an ideal face, and not rates of growth."}, "known_errors": ["This method's transition states missed our check against measurements: r²SCAN+rVV10 put 18 of 19, mostly of small molecules on silicon and metals, lower against the gas than experiments do, and was off by 0.38 eV on average (76% of their mean size, or 3.7 decades in a rate at 250 °C), and rev-vdW-DF2 by 0.30 eV (59%). A second check judged r²SCAN+rVV10's mean errors by pass marks that we fixed beforehand. Its measurements are mostly of small molecules, and its desorptions mostly of weakly bound ones, near 200 K. The 55 free-energy barriers to desorption from metals were 22% off, mostly too high, which passes, but is no better than guessing one value for all (rev-vdW-DF2 was 30% off, mostly too low, and misses). Without Au and Ag r²SCAN+rVV10's error is 32%, which would miss. The 31 on bare oxides and graphite were 18% off, which passes (rev-vdW-DF2 was 29% off, and misses). The 20 prefactors of desorption were 1.5 decades off, mostly too high, which only just passes, but is no better than guessing one value for all. The 16 free-energy barriers to a first reaction on metals were 26% off, mostly too low, which misses (rev-vdW-DF2 was 26% off, mostly too low, and misses). The 14 free-energy barriers to a layer's decomposition on metals were 51% off, mostly too high, which misses, and is no better than guessing one value for all (rev-vdW-DF2 was 50% off, and misses). The worst was four times too high, in a perfect layer that left its fragments no free site, and 3 more layers gave no value. The 10 chances that a precursor reacts at a collision were 4.2 decades off, too high in 8, which misses, and is no better than guessing one value for all (rev-vdW-DF2 was 4.0 decades off, too high in 8, and misses). About half of those references are our estimates from the dose that saturates a face, whereas the calculation is for its best site. The 12 chances that H₂ or CH₄ reacts at a collision with a metal were 1.6 decades off, too high in 12, which passes (rev-vdW-DF2 was 1.0 decades off, too high in 10, and passes). The 43 full layers' densities were 27% off, which misses. On metals the outcome was right for 42 of 43 molecules that react on heating, and 18 of 27 that leave whole, which misses. Another 5 of its slowest cases hadn't ended. No rate was checked for a precursor of Mo, Ru or Hf, on a native oxide, or for any precursor on a layer.", "The layer is one packing in a small periodic cell, on an ideal slab, and a missing molecule repeats in every cell. A real layer has a range of gaps, and boundaries and dirt, and can spread aside to make room. A co-reactant can also change it, as by hydrolysing a silane's remaining ligands. So these numbers don't say whether a real film grows. No barrier in a layer has been checked against a measurement.", "Forty cases on layers were searched again, from another seed and with twice the effort. In r²SCAN+rVV10, 76 bound states moved by 0.06 eV on average (5% of the binding), and three were lower by 0.2 to 0.9 eV. 126 reactions' tops moved by 0.15 eV (13% of their mean distance from the gas's level): 12 were lower by 0.2 to 1.3 eV, and 14 higher by 0.2 to 1.0. So the fastest rate at 250 °C moved over a hundredfold on 17 of 75 faces. Both searches share their potentials and their rules for sites, and can miss the same path.", "Outside the rates, energies are electronic ones, extrapolated to no smearing, with no zero-point, thermal or entropy terms and no spin–orbit coupling. They hold for this slab and coverage, and the slab's size wasn't varied for this case.", "These are calculated steps on ideal slabs, and no forecast of whether or where a film grows, even where the methods agree. A rule that we built on such steps called 22 of 50 published cases of selective deposition rightly (44%), where always saying “no selectivity” gets 25.", "The SiO₂ slab isn't in its lowest form. The values here count from the slab as it was prepared, unless they say otherwise."], "doubts": ["This is one patch of 1.5 nm² of one glass, whose sites differ from each other and from other patches'. It has strained small rings, and hollows about 5 Å deep."], "on_the_full_layer": {"the_layer_alone": {"room_above_the_roomiest_site_Å": 3.2, "gap_eV": {"r²SCAN+rVV10": 5.7, "HSE06-D3(BJ)": 6.59}, "band_edges_from_the_vacuum_eV": {"r²SCAN+rVV10": {"highest_filled": -6.93, "lowest_empty": -1.22}, "HSE06-D3(BJ)": {"highest_filled": -7.57, "lowest_empty": -0.97}}, "dipole_e_Å": 0.06}, "binding": {"value": {"quantity": "adsorption energy of the whole precursor, which is negative where it binds", "eV": {"r²SCAN+rVV10": -0.86, "HSE06-D3(BJ)": -0.93, "optB88-vdW": -1.29, "rev-vdW-DF2": -0.76, "ωB97M-V": -1.07}, "agreement": "The slab's 5 methods with dispersion agree on the sign, and span 0.53 eV, or 62% of r²SCAN+rVV10's value."}, "held_by": "no bond or hydrogen bond, going by distances", "shortest_distances_Å": {"its N to an inhibitor's H": 2.44}, "height_of_its_Mn_above_the_undisturbed_layer's_highest_heavy_atom_Å": 2.5, "bader_charge_of_the_bound_molecule_e": 0.02}, "reactions": [{"sort": "exchange of its iPr-amd with the face's O–H", "equation": "O–H* + Mn(iPr-amd)₂ → O–Mn(iPr-amd)* + HiPr-amd"}, {"sort": "an attack across the Si–O bond that anchors the inhibitor", "equation": "O–[C₃H₉Si]* + Mn(iPr-amd)₂ → O–Mn(iPr-amd)* + [C₃H₉Si]iPr-amd"}], "rates": {"celsius": [150, 250, 350], "gas_pressure_Pa": 10, "log10_collisions_with_a_site_per_second": [4.1, 4.1, 4.1], "the_whole_molecule": {"vibrations": "estimated", "entropy_of_adsorption_J_per_mol_K_at_250_C_and_1_bar": -231, "desorption": {"log10_prefactor_per_second_at_250_C": 20.0, "arrhenius_activation_energy_eV_at_250_C": {"r²SCAN+rVV10": 0.75, "optB88-vdW": 1.18, "HSE06-D3(BJ)": 0.81, "ωB97M-V": 0.96}, "log10_rate_constant_per_second": {"r²SCAN+rVV10": [11.1, 12.8, "at once"], "rev-vdW-DF2": [12.3, "at once", "at once"], "optB88-vdW": [5.9, 8.6, 10.4], "HSE06-D3(BJ)": [10.2, 12.1, "at once"], "ωB97M-V": [8.5, 10.7, 12.2], "spread": [6.4, null, null]}}, "log10_share_of_sites_taken_if_it_did_not_react": {"r²SCAN+rVV10": [-6.9, -8.7, -9.9], "rev-vdW-DF2": [-8.1, -9.6, -10.7], "optB88-vdW": [-1.7, -4.5, -6.3], "HSE06-D3(BJ)": [-6.1, -8.0, -9.3], "ωB97M-V": [-4.4, -6.6, -8.1], "spread": [6.4, 5.1, 4.4]}}, "reactions": [{"equation": "O–H* + Mn(iPr-amd)₂ → O–Mn(iPr-amd)* + HiPr-amd"}, {"equation": "O–[C₃H₉Si]* + Mn(iPr-amd)₂ → O–Mn(iPr-amd)* + [C₃H₉Si]iPr-amd, where the inhibitor's group is in square brackets", "vibrations": "estimated", "over_its_transition_state_from_the_bound_molecule": {"log10_prefactor_per_second_at_250_C": 9.3, "log10_rate_constant_per_second": {"r²SCAN+rVV10": [-31.4, -23.7, -18.4], "rev-vdW-DF2": [-33.9, -25.7, -20.1], "optB88-vdW": [-32.4, -24.5, -19.0], "HSE06-D3(BJ)": [-34.5, -26.1, -20.4], "ωB97M-V": [-28.2, -21.0, -16.2], "spread": [6.3, 5.1, 4.2]}}, "log10_rate_per_site_per_second_if_it_were_the_only_reaction": {"r²SCAN+rVV10": [-38.4, -32.3, -28.2], "rev-vdW-DF2": [-42.0, -35.3, -30.7], "optB88-vdW": [-34.2, -28.9, -25.4], "HSE06-D3(BJ)": [-40.5, -34.1, -29.7], "ωB97M-V": [-32.6, -27.7, -24.3], "spread": [9.4, 7.6, 6.4]}}]}}, "on_the_layer_with_one_molecule_missing": {"the_layer_alone": {"room_above_the_roomiest_site_Å": 4.3, "gap_eV": {"r²SCAN+rVV10": 5.64, "HSE06-D3(BJ)": 6.53}, "band_edges_from_the_vacuum_eV": {"r²SCAN+rVV10": {"highest_filled": -7.07, "lowest_empty": -1.43}, "HSE06-D3(BJ)": {"highest_filled": -7.71, "lowest_empty": -1.18}}, "dipole_e_Å": -0.1}, "binding": {"doubts": ["Some of these results are doubtful; see the notes after them."], "value": {"quantity": "adsorption energy of the whole precursor, which is negative where it binds", "eV": {"r²SCAN+rVV10": -0.9, "HSE06-D3(BJ)": -0.96, "optB88-vdW": -1.32, "rev-vdW-DF2": -0.81, "ωB97M-V": -1.04}, "agreement": "The slab's 5 methods with dispersion agree on the sign, and span 0.51 eV, or 57% of r²SCAN+rVV10's value."}, "held_by": "no bond or hydrogen bond, going by distances", "shortest_distances_Å": {"its H to an inhibitor's H": 2.22}, "height_of_its_Mn_above_the_undisturbed_layer's_highest_heavy_atom_Å": 2.1, "bader_charge_of_the_bound_molecule_e": 0.0, "notes_on_the_results": {"doubts": ["The bound precursor comes within 2.8 Å of its periodic image, so its energy includes that contact."]}}, "reactions": [{"sort": "exchange of its iPr-amd with the face's O–H", "equation": "O–H* + Mn(iPr-amd)₂ → O–Mn(iPr-amd)* + HiPr-amd", "outcome": "DFT converged a saddle, which in the learned potential leads from the whole precursor to the products. On the way in between the inhibitors, the potential found no hump that lay above both its own top of the reaction and a level 1.1 eV under the gas.", "values": [{"quantity": "energy of the saddle, from the layer and the gas apart", "eV": {"r²SCAN+rVV10": -0.3, "HSE06-D3(BJ)": -0.27, "optB88-vdW": -0.67, "rev-vdW-DF2": -0.02, "ωB97M-V": -0.55}, "agreement": "The slab's 5 methods with dispersion agree on the sign, and span 0.65 eV, or 217% of r²SCAN+rVV10's value."}, {"quantity": "barrier, from the bound precursor to the saddle", "eV": {"r²SCAN+rVV10": 0.59, "HSE06-D3(BJ)": 0.69, "optB88-vdW": 0.65, "rev-vdW-DF2": 0.79, "ωB97M-V": 0.49}, "agreement": "The slab's 5 methods with dispersion span 0.30 eV, or 51% of r²SCAN+rVV10's value."}, {"quantity": "reaction energy with all the products on the surface, from the layer and the gas apart", "eV": {"r²SCAN+rVV10": -1.08, "HSE06-D3(BJ)": -1.07, "optB88-vdW": -1.47, "rev-vdW-DF2": -0.77, "ωB97M-V": -1.41}, "agreement": "The slab's 5 methods with dispersion agree on the sign, and span 0.70 eV, or 65% of r²SCAN+rVV10's value."}, {"quantity": "reaction energy with its last product in the gas, from the layer and the gas apart", "eV": {"r²SCAN+rVV10": -0.29, "HSE06-D3(BJ)": -0.35, "optB88-vdW": -0.48, "rev-vdW-DF2": -0.22, "ωB97M-V": -0.37}, "agreement": "The slab's 5 methods with dispersion agree on the sign, and span 0.26 eV, or 90% of r²SCAN+rVV10's value."}], "states": [{"state": "the reaction's top", "energy_eV": -0.3, "lengths_Å": {"H98–N142": 1.49, "Mn138–O97": 2.34, "O97–H98": 1.1, "Mn138–N142": 2.44, "Mn138–N145": 2.09}, "height_of_its_Mn_above_the_undisturbed_layer's_highest_heavy_atom_Å": 0.3, "bonded_neighbours_Å": {"O97": "H98 1.10, Si79 1.61", "H98": "O97 1.10", "Mn138": "N169 2.09, N145 2.09, N172 2.14", "N142": "C143 1.34, C140 1.47"}, "bader_charges_e": {"O97": -1.53, "H98": 0.62, "Mn138": 1.43, "N142": -1.3}, "moments_muB": {"cell": 5.0, "Mn138": 4.55}, "gap_eV": {"r²SCAN+rVV10": 2.87, "HSE06-D3(BJ)": 3.92}, "dipole_e_Å": 0.24}, {"state": "the products on the surface", "energy_eV": -1.08, "lengths_Å": {"H98–N142": 1.03, "Mn138–O97": 2.01, "O97–H98": 2.0, "Mn138–N142": 3.03, "Mn138–N145": 2.17}, "height_of_its_Mn_above_the_undisturbed_layer's_highest_heavy_atom_Å": -0.1, "bonded_neighbours_Å": {"O97": "Si79 1.59, Mn138 2.01", "H98": "N142 1.03", "Mn138": "O97 2.01, N169 2.08, N145 2.17, N172 2.19", "N142": "H98 1.03, C143 1.35, C140 1.47"}, "bader_charges_e": {"O97": -1.57, "H98": 0.45, "Mn138": 1.44, "N142": -1.24}, "moments_muB": {"cell": 5.0, "Mn138": 4.54}, "gap_eV": {"r²SCAN+rVV10": 3.18, "HSE06-D3(BJ)": 3.98}, "dipole_e_Å": 0.59}, {"state": "the surface without what leaves", "energy_eV": -0.29, "lengths_Å": {"Mn138–O97": 1.89}, "height_of_its_Mn_above_the_undisturbed_layer's_highest_heavy_atom_Å": -0.4, "bonded_neighbours_Å": {"O97": "Si79 1.58, Mn138 1.89", "Mn138": "O97 1.89, N172 2.04, N169 2.10"}, "bader_charges_e": {"O97": -1.55, "Mn138": 1.41}, "moments_muB": {"cell": 5.0, "Mn138": 4.54, "O97": 0.11}, "gap_eV": {"r²SCAN+rVV10": 2.98, "HSE06-D3(BJ)": 4.28}, "dipole_e_Å": 0.45}], "positions_Å": {"the reaction's top": "Si79 11.31 6.59 15.17; O97 11.51 5.71 16.51; H98 10.86 5.46 17.36; Mn138 12.38 6.69 18.44; C139 8.19 5.52 20.16; C140 8.89 5.51 18.80; C141 8.61 6.86 18.15; N142 10.35 5.36 18.76; C143 11.08 4.71 19.68; C144 10.48 3.77 20.70; N145 12.37 4.96 19.63; C146 13.36 4.38 20.51; C147 14.57 3.97 19.68; C148 13.75 5.38 21.60; H149 8.03 4.53 20.59; H150 8.75 6.12 20.88; H151 7.21 5.99 20.04; H152 8.45 4.72 18.18; H153 9.14 6.98 17.21; H154 8.93 7.66 18.82; H155 7.54 6.99 17.95; H156 10.15 4.32 21.59; H157 11.20 3.02 21.01; H158 9.62 3.26 20.27; H159 12.97 3.48 21.01; H160 15.39 3.61 20.30; H161 14.91 4.83 19.10; H162 14.29 3.18 18.98; H163 14.55 4.99 22.23; H164 12.89 5.62 22.23; H165 14.10 6.31 21.13; C166 15.67 6.99 16.88; C167 15.45 7.96 18.02; C168 16.34 7.58 19.21; N169 14.05 7.93 18.38; C170 13.50 8.80 19.23; C171 14.23 9.99 19.79; N172 12.24 8.52 19.54; C173 11.53 9.26 20.57; C174 10.60 10.32 19.98; C175 10.75 8.28 21.44; H176 15.10 7.28 16.00; H177 16.72 6.92 16.60; H178 15.33 5.99 17.17; H179 15.74 8.96 17.67; H180 16.30 8.33 20.01; H181 16.01 6.63 19.64; H182 17.38 7.47 18.91; H183 15.10 10.24 19.18; H184 13.58 10.86 19.83; H185 14.58 9.78 20.80; H186 12.25 9.78 21.22; H187 10.17 10.95 20.76; H188 11.13 10.96 19.27; H189 9.78 9.84 19.44; H190 11.42 7.57 21.92; H191 10.05 7.73 20.81; H192 10.18 8.80 22.21"}}, {"sort": "an attack across the Si–O bond that anchors the inhibitor", "equation": "O–[C₃H₉Si]* + Mn(iPr-amd)₂ → O–Mn(iPr-amd)* + [C₃H₉Si]iPr-amd", "outcome": "DFT converged a saddle.", "doubts": ["Its way in between the inhibitors wasn't followed all the way from the gas, and may have a higher point.", "Some of these results are doubtful; see the notes after them."], "values": [{"quantity": "energy of the saddle, from the layer and the gas apart", "eV": {"r²SCAN+rVV10": 2.05, "HSE06-D3(BJ)": 2.2, "optB88-vdW": 1.62, "rev-vdW-DF2": 2.25, "ωB97M-V": 1.7}, "agreement": "The slab's 5 methods with dispersion agree on the sign, and span 0.63 eV, or 31% of r²SCAN+rVV10's value."}, {"quantity": "barrier, from the bound precursor to the saddle", "eV": {"r²SCAN+rVV10": 2.95, "HSE06-D3(BJ)": 3.16, "optB88-vdW": 2.94, "rev-vdW-DF2": 3.06, "ωB97M-V": 2.74}, "agreement": "The slab's 5 methods with dispersion span 0.42 eV, or 14% of r²SCAN+rVV10's value."}, {"quantity": "reaction energy with all the products on the surface, from the layer and the gas apart", "eV": {"r²SCAN+rVV10": 0.37, "HSE06-D3(BJ)": 0.47, "optB88-vdW": 0.03, "rev-vdW-DF2": 0.69, "ωB97M-V": -0.08}, "agreement": "The slab's 5 methods with dispersion disagree on the sign, and span 0.77 eV, or 208% of r²SCAN+rVV10's value."}, {"quantity": "reaction energy with its last product in the gas, from the layer and the gas apart", "eV": {"r²SCAN+rVV10": 0.64, "HSE06-D3(BJ)": 0.64, "optB88-vdW": 0.61, "rev-vdW-DF2": 0.71, "ωB97M-V": 0.54}, "agreement": "The slab's 5 methods with dispersion agree on the sign, and span 0.17 eV, or 27% of r²SCAN+rVV10's value."}], "states": [{"state": "the reaction's top", "energy_eV": 2.05, "lengths_Å": {"Si112–N142": 2.54, "Mn138–O96": 3.27, "Si112–O96": 1.85, "Mn138–N142": 2.16, "Mn138–N145": 2.13}, "height_of_its_Mn_above_the_undisturbed_layer's_highest_heavy_atom_Å": 0.3, "bonded_neighbours_Å": {"O96": "Si74 1.63, Si112 1.85", "Si112": "O96 1.85, C113 1.87, C117 1.90, C121 1.92", "Mn138": "N169 2.04, N145 2.13, N142 2.16, N172 2.23", "N142": "C143 1.38, C140 1.48, Mn138 2.16"}, "bader_charges_e": {"O96": -1.65, "Si112": 2.91, "Mn138": 1.41, "N142": -1.23}, "moments_muB": {"cell": 5.0, "Mn138": 4.56}, "gap_eV": {"r²SCAN+rVV10": 2.58, "HSE06-D3(BJ)": 3.76}, "dipole_e_Å": 0.33}, {"state": "the products on the surface", "energy_eV": 0.37, "lengths_Å": {"Si112–N142": 1.82, "Mn138–O96": 2.03, "Si112–O96": 3.46, "Mn138–N142": 2.71, "Mn138–N145": 2.16}, "height_of_its_Mn_above_the_undisturbed_layer's_highest_heavy_atom_Å": -0.4, "bonded_neighbours_Å": {"O96": "Si74 1.58, Mn138 2.03", "Si112": "N142 1.82, C113 1.85, C117 1.86, C121 1.87", "Mn138": "N169 2.03, N145 2.16, O96 2.03", "N142": "C143 1.42, C140 1.50, Si112 1.82"}, "bader_charges_e": {"O96": -1.58, "Si112": 2.98, "Mn138": 1.46, "N142": -1.46}, "moments_muB": {"cell": 5.0, "Mn138": 4.58}, "gap_eV": {"r²SCAN+rVV10": 2.38, "HSE06-D3(BJ)": 3.4}, "dipole_e_Å": 0.36}, {"state": "the surface without what leaves", "energy_eV": 0.64, "lengths_Å": {"Mn138–O96": 1.95}, "height_of_its_Mn_above_the_undisturbed_layer's_highest_heavy_atom_Å": -1.0, "bonded_neighbours_Å": {"O96": "Si74 1.58, Mn138 1.95", "Mn138": "O96 1.95, O94 2.28, N172 2.05, N169 2.08"}, "bader_charges_e": {"O96": -1.57, "Mn138": 1.44}, "moments_muB": {"cell": 5.0, "Mn138": 4.59}, "gap_eV": {"r²SCAN+rVV10": 3.09, "HSE06-D3(BJ)": 4.13}, "dipole_e_Å": 0.22}], "notes_on_the_results": {"doubts": ["Its saddle wasn't followed down to the reactants and the products."]}}], "rates": {"celsius": [150, 250, 350], "gas_pressure_Pa": 10, "log10_collisions_with_a_site_per_second": [4.1, 4.1, 4.1], "the_whole_molecule": {"vibrations": "estimated", "entropy_of_adsorption_J_per_mol_K_at_250_C_and_1_bar": -231, "desorption": {"log10_prefactor_per_second_at_250_C": 20.0, "arrhenius_activation_energy_eV_at_250_C": {"r²SCAN+rVV10": 0.78, "optB88-vdW": 1.21, "HSE06-D3(BJ)": 0.85, "ωB97M-V": 0.93}, "log10_rate_constant_per_second": {"r²SCAN+rVV10": [10.6, 12.4, "at once"], "rev-vdW-DF2": [11.6, "at once", "at once"], "optB88-vdW": [5.6, 8.3, 10.2], "HSE06-D3(BJ)": [9.8, 11.8, 13.1], "ωB97M-V": [8.9, 11.0, 12.4], "spread": [6.0, null, null]}}, "log10_share_of_sites_taken_if_it_did_not_react": {"r²SCAN+rVV10": [-6.5, -8.3, -9.5], "rev-vdW-DF2": [-7.5, -9.1, -10.2], "optB88-vdW": [-1.4, -4.2, -6.1], "HSE06-D3(BJ)": [-5.7, -7.7, -9.0], "ωB97M-V": [-4.7, -6.9, -8.4], "spread": [6.1, 4.9, 4.1]}}, "reactions": [{"equation": "O–H* + Mn(iPr-amd)₂ → O–Mn(iPr-amd)* + HiPr-amd", "vibrations": "calculated and estimated", "over_its_transition_state_from_the_bound_molecule": {"log10_prefactor_per_second_at_250_C": 10.3, "arrhenius_activation_energy_eV_at_250_C": {"r²SCAN+rVV10": 0.53, "rev-vdW-DF2": 0.73, "optB88-vdW": 0.59, "HSE06-D3(BJ)": 0.63, "ωB97M-V": 0.43}, "log10_rate_constant_per_second": {"r²SCAN+rVV10": [3.9, 5.1, 6.0], "rev-vdW-DF2": [1.6, 3.2, 4.4], "optB88-vdW": [3.3, 4.6, 5.5], "HSE06-D3(BJ)": [2.7, 4.2, 5.2], "ωB97M-V": [5.1, 6.1, 6.8], "spread": [3.5, 2.9, 2.4]}}, "log10_reverse_rate_constant_per_second": {"r²SCAN+rVV10": [5.2, 6.7, 7.8], "rev-vdW-DF2": [5.5, 7.0, 8.0], "optB88-vdW": [5.0, 6.6, 7.6], "HSE06-D3(BJ)": [4.9, 6.5, 7.6], "ωB97M-V": [4.1, 5.9, 7.1], "spread": [1.4, 1.1, 0.9]}, "desorption_of_its_by_product": {"log10_rate_constant_per_second": {"r²SCAN+rVV10": ["at once", "at once", "at once"], "rev-vdW-DF2": ["at once", "at once", "at once"], "optB88-vdW": [11.3, "at once", "at once"], "HSE06-D3(BJ)": ["at once", "at once", "at once"], "ωB97M-V": [10.6, 12.7, "at once"]}}, "log10_chance_that_a_colliding_molecule_reacts_before_it_leaves": {"r²SCAN+rVV10": [-6.7, -7.3, -7.7], "rev-vdW-DF2": [-10.1, -10.0, -9.9], "optB88-vdW": [-2.3, -3.7, -4.7], "HSE06-D3(BJ)": [-7.1, -7.6, -7.9], "ωB97M-V": [-3.7, -4.9, -5.6], "spread": [7.8, 6.3, 5.2]}, "log10_rate_per_site_per_second_if_it_were_the_only_reaction": {"r²SCAN+rVV10": [-2.5, -3.2, -3.6], "rev-vdW-DF2": [-5.9, -5.9, -5.9], "optB88-vdW": [1.8, 0.4, -0.6], "HSE06-D3(BJ)": [-3.0, -3.5, -3.9], "ωB97M-V": [0.4, -0.8, -1.6], "spread": [7.7, 6.3, 5.3]}}, {"equation": "O–[C₃H₉Si]* + Mn(iPr-amd)₂ → O–Mn(iPr-amd)* + [C₃H₉Si]iPr-amd, where the inhibitor's group is in square brackets", "vibrations": "estimated", "over_its_transition_state_from_the_bound_molecule": {"log10_prefactor_per_second_at_250_C": 10.2, "log10_rate_constant_per_second": {"r²SCAN+rVV10": [-24.8, -18.1, -13.6], "rev-vdW-DF2": [-26.2, -19.2, -14.5], "optB88-vdW": [-24.8, -18.1, -13.5], "HSE06-D3(BJ)": [-27.4, -20.2, -15.3], "ωB97M-V": [-22.4, -16.2, -11.9], "spread": [5.0, 4.0, 3.4]}}, "log10_rate_per_site_per_second_if_it_were_the_only_reaction": {"r²SCAN+rVV10": [-31.3, -26.5, -23.1], "rev-vdW-DF2": [-33.6, -28.3, -24.7], "optB88-vdW": [-26.2, -22.3, -19.7], "HSE06-D3(BJ)": [-33.1, -27.9, -24.3], "ωB97M-V": [-27.1, -23.1, -20.3], "spread": [7.4, 6.0, 5.0]}}]}}, "run_times": ["annealing of the layer with the learned potential PET-MAD and D3(BJ), 2 runs (137 to 149 atoms): 374 to 556 s each on 16 vCPUs (AMD EPYC).", "search for the precursor's poses on the layer with the learned potential PET-MAD and D3(BJ), 2 runs (192 to 204 atoms): 1,486 to 1,867 s each on 16 vCPUs (Intel Xeon).", "search for the precursor's reaction in the layer with the learned potential PET-MAD and D3(BJ), 4 runs (192 to 204 atoms): 3,421 to 5,187 s each on 16 vCPUs (AMD EPYC, Intel Xeon).", "r²SCAN+rVV10 relaxation of a molecule in the DFT code, with the learned potential PET-MAD choosing the steps, 3 runs (40 to 55 atoms): 65 to 252 s each on 16 vCPUs (AMD EPYC, Intel Xeon).", "r²SCAN+rVV10 single point of a molecule in the DFT code, with a search for lower electronic states, 3 runs (40 to 55 atoms): 36 to 228 s each on 16 vCPUs (AMD EPYC, Intel Xeon).", "r²SCAN+rVV10 relaxation, with the learned potential PET-MAD choosing the steps, 20 runs (137 to 204 atoms): 31 to 1,249 s each on 16 vCPUs (AMD EPYC, Intel Xeon).", "anneals by molecular dynamics, and relaxations with a learned potential, and not DFT, 6 runs (192 to 204 atoms): 91 to 193 s each on one shared H100.", "r²SCAN+rVV10 single point, with a search for lower electronic states, 17 runs (137 to 204 atoms): 89 to 574 s each on 16 vCPUs (AMD EPYC, Intel Xeon).", "r²SCAN+rVV10 search for a saddle in the DFT code, with the learned potential PET-MAD choosing the steps, 7 runs (192 to 204 atoms): 504 to 1,456 s each on 16 vCPUs (AMD EPYC, Intel Xeon).", "r²SCAN+rVV10 relaxation of a molecule in the DFT code, with the learned potential PET-MAD choosing the steps (28 atoms): 68 s on 8 vCPUs (AMD EPYC).", "r²SCAN+rVV10 single point of a molecule in the DFT code, with a search for lower electronic states (28 atoms): 64 s on 8 vCPUs (AMD EPYC).", "search for a free molecule's chelates with the learned potential PET-MAD and D3(BJ), 4 runs (40 atoms): 90 to 102 s each on 8 vCPUs (AMD EPYC, Intel Xeon).", "rev-vdW-DF2 single point, with a search for lower electronic states, 2 runs (137 to 149 atoms): 55 to 58 s each on 16 vCPUs (AMD EPYC).", "optB88-vdW single point, with a search for lower electronic states, 2 runs (137 to 149 atoms): 54 to 60 s each on 16 vCPUs (AMD EPYC, Intel Xeon).", "HSE06-D3(BJ) single point, with a search for lower electronic states (149 atoms): 21 s on one H200.", "ωB97M-V single point, with a search for lower electronic states (149 atoms): 29 s on one H200.", "rev-vdW-DF2 single point of a molecule in the DFT code, with a search for lower electronic states, 3 runs (40 to 55 atoms): 73 to 89 s each on 16 vCPUs (Intel Xeon).", "optB88-vdW single point of a molecule in the DFT code, with a search for lower electronic states, 3 runs (40 to 55 atoms): 42 to 127 s each on 16 vCPUs (AMD EPYC, Intel Xeon).", "HSE06-D3(BJ) single point of a molecule in the DFT code, with a search for lower electronic states, 4 runs (28 to 55 atoms): 89 to 199 s each on 16 vCPUs (AMD EPYC, Intel Xeon).", "a run of the DFT code that needed more memory, 3 runs (55 to 204 atoms): 615 to 5,755 s each on 16 vCPUs (Intel Xeon).", "ωB97M-V single point of a molecule in the DFT code, with a search for lower electronic states (55 atoms): 325 s on 32 vCPUs (AMD EPYC).", "rev-vdW-DF2 single point of a molecule in the DFT code, with a search for lower electronic states (28 atoms): 80 s on 8 vCPUs (Intel Xeon).", "optB88-vdW single point of a molecule in the DFT code, with a search for lower electronic states (28 atoms): 25 s on 8 vCPUs (AMD EPYC).", "ωB97M-V single point of a molecule in the DFT code, with a search for lower electronic states, 3 runs (28 to 40 atoms): 271 to 582 s each on 16 vCPUs (Intel Xeon).", "rev-vdW-DF2 single points on 7 structures in the DFT code, with a search for lower electronic states, 2 runs (192 to 204 atoms): 1,368 to 1,647 s each on 16 vCPUs (Intel Xeon).", "optB88-vdW single points on 7 structures in the DFT code, with a search for lower electronic states, 2 runs (192 to 204 atoms): 792 to 2,380 s each on 16 vCPUs (AMD EPYC, Intel Xeon).", "HSE06-D3(BJ) single points on 7 structures in the DFT code, with a search for lower electronic states, 2 runs (192 to 204 atoms): 2,387 to 6,107 s each on 16 vCPUs (AMD EPYC, Intel Xeon).", "ωB97M-V single points on 7 structures in the DFT code, with a search for lower electronic states, 2 runs (192 to 204 atoms): 5,785 to 11,289 s each on 32 vCPUs (AMD EPYC, Intel Xeon).", "HSE06-D3(BJ) single point, with a search for lower electronic states (137 atoms): 19 s on one H100.", "ωB97M-V single point, with a search for lower electronic states (137 atoms): 30 s on one H100.", "r²SCAN+rVV10 force constants by finite differences in the DFT code, 8 runs (55 to 192 atoms): 191 to 6,737 s each on 16 vCPUs (AMD EPYC, Intel Xeon)."]}